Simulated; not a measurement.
{"formula": "MgB2C2", "space_group": "Cmce", "property": "point defect", "of": {"defect": "Li on Mg's site", "site": ["Mg", "8f", 0, 0.221, 0.4893]}, "method": {"name": "r²SCAN supercell at one k-point, searched from several starting structures in PBEsol, corrected for its size, and set against HSE06's band edges", "program": "VASP 6.6.1, with our DFT code for the band edges and the permittivity, and pydefect 0.10.1 for the correction", "known_error": "Twenty-four acceptors' levels were 0.26 eV from measured ones on average, and mostly too deep; formation energies were 0.5 eV off for Schottky and Frenkel pairs, nearly all in halides, and a like calculation of neutral oxygen vacancies was 0.8 eV off."}, "notes": ["Only the nearest neighbours are listed, so longer bonds may be left out.", "The remaining notes are on the crystal's structure and ground state.", "The gap in r²SCAN is typically 20 to 30% too narrow, by our tests."], "values": {"host_band_gap_eV": 1.89, "stable_charges": [0, -1], "transition_levels": [{"charges": "0/-1", "above_valence_band_eV": 0.06, "below_conduction_band_eV": 1.83, "kind": "shallow acceptor"}], "formation_energy_with_fermi_level_at_valence_band_top_eV": {"0": 1.4, "-1": 1.46}, "formation_energy_with_fermi_level_in_mid_gap_eV": 0.51, "growth_for_these_energies": {"favours_the_defect": "most", "chemical_potentials_from_elements_at_0_K_eV": {"Li": -1.17, "Mg": -0.78}, "in_equilibrium_with": ["elemental C", "solid LiBC from the Materials Project", "solid MgB₁₂C₂ from the Materials Project"]}}, "structure": {"cell": {"a": 10.881, "b": 9.429, "c": 7.413}, "sites": [["Mg", "8d", 0.1523, 0, 0], ["Mg", "8f", 0, 0.221, 0.4893], ["B", "8e", 0.25, 0.0941, 0.25], ["B", "8f", 0, 0.0883, 0.2242], ["B", "16g", 0.1278, 0.1592, 0.7448], ["C", "8e", 0.25, 0.4267, 0.25], ["C", "8f", 0, 0.0795, 0.7696], ["C", "16g", 0.1245, 0.1746, 0.2238]], "relaxed_in": "r²SCAN", "starting_structure": "a calculated one from the Materials Project"}, "ground_state": {"method": "r²SCAN", "program": "our DFT code", "energy_above_hull_meV_per_atom": 0, "magnetic_order": "none"}, "notes_on_the_results": {"notes": ["Charges from +1 to −1 were calculated, in a supercell of 120 atoms whose images lie 10.3 Å apart. There, at one mean-value k-point, away from Γ, VASP relaxed seven defect structures with PBEsol, and then, with r²SCAN, the best at each charge that the defect held. A relaxation stops, often at its first step in the second functional, once it is predicted to gain under 4 meV more in the first or 8 meV in the second, and that gain is counted. One that runs out of steps may have up to 50 meV left. The size correction (after Kumagai and Oba) uses a static permittivity of 9.4 to 14.5 by axis. Of two sites it is on the one that is lowest at a charge of −1, by 0.13 eV in PBEsol. Its other charges were started only there, and on another site its levels may differ.", "Aligned by the mean electrostatic potential, HSE06's valence-band top lies 0.53 eV below r²SCAN's, and its conduction-band bottom 0.06 eV above r²SCAN's, whose gap is 1.31 eV with the supercell's settings. Unless it is said below, a deep level stays put while those edges move, so its depth changes by that edge's shift.", "The level (0/−1) is shallow: no deeper state of its hole was found by a search that began in PBEsol, and a hydrogen-like model with a calculated band mass of 0.65 free-electron masses binds it by roughly 0.056 eV.", "At a charge of −1, it has 6 B at 2.34 to 2.54 Å, 6 C at 2.43 to 2.56 Å and 2 Mg at 3.01 Å, where Mg had 6 B at 2.33 to 2.55 Å, 6 C at 2.41 to 2.49 Å and 2 Mg at 3.11 Å.", "With the Fermi level less than 0.43 eV below the conduction-band bottom its energy is below zero, so it would form until it had pushed the Fermi level back."]}, "run_times": {"this_property": ["Our DFT code, r²SCAN single point (40 atoms, 32 k-points): 12 s on 4 vCPUs (AMD EPYC).", "Our DFT code, HSE06 single point with band energies (40 atoms, 48 k-points, bands at 3 k-points): 4.1 min on 16 vCPUs (AMD EPYC).", "Our DFT code, r²SCAN single point with band energies (40 atoms, 48 k-points, bands at 4 k-points): 7 s on 16 vCPUs (AMD EPYC).", "Our DFT code, r²SCAN DFPT Γ-point phonons, permittivity and Born charges with their ground state (40 atoms, 72 k-points, further k-points of its own for the field's response): 3.1 min on 16 vCPUs (AMD EPYC).", "pydefect, finite-size charge corrections, 6 runs: 2 to 3 s each on 4 vCPUs, summing to 13 s.", "Its runs, timed or not, include those on the perfect crystal, and any on an element, but not those behind its hull of competing phases."]}}